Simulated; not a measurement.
{"formula": "Ca2Ni3RhP4", "space_group": "P-4m2", "property": "Bader charges", "method": {"name": "r²SCAN, with Bader's analysis of the density", "program": "our DFT code", "known_error": "In our tests on over 100 crystals, our DFT code's and VASP's mean charges of an element differed by 0.01 e in the median, and by about 0.3 e at most, in perchlorates, where our DFT code's match a calculation with all the electrons."}, "notes": ["Sites are numbered by element in the order of the structure's list, and are given only where an element's atoms differ by 0.05 e or more.", "A Bader charge is not an oxidation state: in a salt it's usually smaller, and in an alloy it also counts how the atoms share the space.", "Our own script averages the atoms' charges, and gives any maximum of the density on a bond between two like atoms of a non-metal or metalloid to those atoms.", "Electrons between the atoms, as in an electride, count as an atom's unless the density has a maximum there.", "The remaining notes are on the crystal's structure and ground state.", "r²SCAN can give a metal moments that are too large, or that the real one lacks, and can choose the wrong order."], "caution": "The crystal's structure or ground state is in some doubt; see the notes after the results.", "values": {"mean_charges_e": {"Ca": 1.39, "Ni": -0.02, "Rh": -0.34, "P": -0.6}, "charges_of_unlike_sites_e": {"Ni1": 0.13, "Ni2": -0.1, "P1": -0.5, "P2": -0.49, "P3": -0.7}, "mean_basin_volumes_Å3": {"Ca": 12.1, "Ni": 12.3, "Rh": 17.3, "P": 17.2}}, "structure": {"cell": {"a": 3.968, "c": 9.339}, "sites": [["Ca", "2g", 0, 0.5, 0.2592], ["Ni", "1a", 0, 0, 0], ["Ni", "2g", 0, 0.5, 0.6157], ["Rh", "1b", 0.5, 0.5, 0], ["P", "1c", 0.5, 0.5, 0.5], ["P", "1d", 0, 0, 0.5], ["P", "2g", 0, 0.5, 0.8593]], "relaxed_in": "r²SCAN", "starting_structure": "a calculated one from the Alexandria database"}, "ground_state": {"method": "r²SCAN", "program": "our DFT code", "energy_above_hull_meV_per_atom": 61, "magnetic_order": "antiferromagnetic", "kind_of_order_is_decided_in_this_method": false}, "notes_on_the_results": {"notes": ["The remaining notes are on the crystal's structure and ground state.", "The magnetic order is undecided, since the lowest states are too close to rank with confidence."]}, "run_times": {"this_property": ["Our DFT code, r²SCAN single point with Bader charges (20 atoms, 400 k-points, spin-polarised): 81 s on 16 vCPUs (AMD EPYC)."]}}